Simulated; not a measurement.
{"subject": "Segregation of W in place of Si to the coincidence interface of Si-terminated CoSi2(111) with Ta-terminated WC-type TaN(0001)", "series": ["Guests in place of Si at the coincidence interface of Si-terminated CoSi2(111) with Ta-terminated WC-type TaN(0001), in which the guest changes", "W in place of Si at the interfaces of CoSi2 (fluorite), in which the other material or the faces that meet changes"], "method": "Plane-wave PAW r²SCAN, at a cutoff of 510 eV, with no spin–orbit coupling, zero-point energy or entropy. The periodic cell has 189 sites and one guest for every 0.86 nm² of the interface, 9.9 Å from its images. Its size is fixed, and its second interface, whose atoms are held, is 15.5 Å away across the CoSi2. The learned potential PET-MAD proposed forms at the interface from 78 starts. r²SCAN relaxed 8 of those forms, mostly the likeliest to be lowest. The perfect crystal, in a cell of 96 sites, was searched likewise. Throughout, the perfect crystal included, the guest replaces one Si atom. It may prefer another sort of site, which isn't compared here. A guest beside a vacancy wasn't tried, and a large one may lie lower there. Nor was it tried on the sites of the TaN or inside that, where it may lie lower. Relaxations ran to 0.015 eV/Å, looser than the program's default, on 4 k-points with a Gaussian smearing of 0.25 eV. Each energy is a single point on 24 k-points, at a smearing of 0.15 eV, with a search for lower electronic states, extrapolated to no smearing. In those the program solves a few k-points and interpolates to the rest, which isn't its default, and the search's trials take a coarser mesh. The other cells' meshes are about as dense. The other methods are such single points on r²SCAN's lowest structures, scaled to their own volume of CoSi2: PBEsol (480 eV, lengths × 0.9993) and RPBE (480 eV, lengths × 1.0144). Neighbours are an element's atoms up to 1.25 times as far as its nearest. A segregation energy is a form's energy less that of the guest's lowest form in the perfect crystal, so a negative one means that the interface binds it. Whether the guest would dissolve or precipitate isn't tested.", "known_errors": "In our tests on 6 cases at interfaces, twice the area moved the lowest segregation energy by 0.04 eV on average (8% of the mean size, and at most 0.11 eV), and the change in the work of separation by 0.07 eV on average (8% of the mean size, and at most 0.18 eV). Harder searches on other potentials found a form over 0.05 eV lower, in the bulk or at the interface, in none of 20 random cases, and on the faces in 4 of 20. None of those tests had a compound wire or SiO2. ", "lab_check": "Too few measurements could be compared to pass or fail our segregation energies at interfaces. Against the only one, a loosely measured enthalpy at Al's interface with Al₂O₃, r²SCAN bound the guest too weakly, by 57% of the measured size.", "clean_interface": {"method": "r²SCAN", "surface_cells_of_wire_and_partner": [7, 12], "angle_between_their_shortest_lattice_vectors_deg": 10.9, "wire_strain_percent": 0, "partner_principal_strains_percent": [-2.2, -2.2], "wire_thickness_A": 15.5, "partner_thickness_A": 11.0, "wire_atoms_in_a_full_layer": 21, "wire_atoms_added_at_the_interface": 0, "wires_outer_layers": [{"atoms": 21, "spacing_from_the_partners_first_layer_A": 2.78}], "pairs_across_the_interface": {"Co-N": {"shortest_A": 3.96}, "Co-Ta": {"shortest_A": 2.75, "within_3.55_A": {"pairs_per_nm2": 21.0, "mean_A": 3.06}}, "Si-N": {"shortest_A": 3.57}, "Si-Ta": {"shortest_A": 2.42, "within_3.37_A": {"pairs_per_nm2": 25.7, "mean_A": 2.79}}}, "a_layer_of_the_wire": "It has 3 planes, over which its values are means. The outermost plane is 2.15 Å from the partner's first layer.", "work_of_separation_J_m2": 3.88, "work_of_parting_one_layer_within_the_wire_J_m2": 2.96, "found_by": "learned potentials' searches over translations and the number of the wire's formula units, with the lowest forms relaxed in r²SCAN. The orientation and termination were chosen, and the interface was kept sharp."}, "doubts": ["Some of these results are doubtful; see the notes after them."], "in_the_perfect_crystal": [{"form": "in place of Si", "r²SCAN": {"site_without_the_guest": {"neighbours": "4 Co at a mean 2.30 Å and 6 Si at a mean 2.66 Å", "Voronoi_volume_A3": 13.5}, "guest_to_neighbours_A": {"Co": [2.32, 2.32, 2.32, 2.32], "Si": [2.69, 2.69, 2.69, 2.69, 2.69, 2.69]}, "guest_Voronoi_volume_A3": 14.0, "largest_move_of_the_host_A": 0.04, "guest_Bader_charge_e": 0.88}}], "at_the_interface": [{"form": "off its site, 2.9 Å from the plane, with one Si site left empty 1.9 Å away", "such_places_per_nm2": 1.17, "r²SCAN": {"site_without_the_guest": {"neighbours": "3 Co at a mean 2.23 Å, 3 Si at a mean 2.59 Å and 3 Ta at a mean 2.76 Å", "Voronoi_volume_A3": 13.0}, "guest_off_that_site_A": 1.92, "guest_to_neighbours_A": {"Si": [2.42, 2.46, 2.51, 2.52, 2.55, 2.62, 2.68], "Co": [2.69, 2.76, 2.78, 2.81, 2.86, 2.98]}, "guest_Voronoi_volume_A3": 13.1, "largest_move_of_the_host_A": 1.45, "guest_Bader_charge_e": 0.42, "segregation_energy_eV": -0.14}}, {"form": "in place of Si, 2.4 Å from the plane", "such_places_per_nm2": 1.17, "r²SCAN": {"site_without_the_guest": {"neighbours": "4 Co at a mean 2.32 Å and 6 Si at a mean 2.68 Å", "Voronoi_volume_A3": 13.5}, "guest_to_neighbours_A": {"Co": [2.33, 2.34, 2.35, 2.4], "Si": [2.66, 2.68, 2.71, 2.75, 2.77, 2.79]}, "guest_Voronoi_volume_A3": 14.1, "largest_move_of_the_host_A": 0.26, "guest_Bader_charge_e": 0.83, "segregation_energy_eV": -0.13}}, {"form": "in place of Si, 2.5 Å from the plane", "such_places_per_nm2": 1.17, "r²SCAN": {"site_without_the_guest": {"neighbours": "4 Co at a mean 2.36 Å and 6 Si at a mean 2.60 Å", "Voronoi_volume_A3": 13.1}, "guest_to_neighbours_A": {"Co": [2.29, 2.32, 2.43, 2.46], "Si": [2.48, 2.59, 2.61, 2.67, 2.69, 2.77]}, "guest_Voronoi_volume_A3": 13.6, "largest_move_of_the_host_A": 0.11, "guest_Bader_charge_e": 0.79, "segregation_energy_eV": 0.05}}, {"form": "in place of Si, 2.5 Å from the plane", "such_places_per_nm2": 1.17, "r²SCAN": {"site_without_the_guest": {"neighbours": "4 Co at a mean 2.35 Å and 6 Si at a mean 2.60 Å", "Voronoi_volume_A3": 13.1}, "guest_to_neighbours_A": {"Co": [2.28, 2.32, 2.39, 2.45], "Si": [2.51, 2.59, 2.67, 2.68, 2.71, 2.75]}, "guest_Voronoi_volume_A3": 13.7, "largest_move_of_the_host_A": 0.11, "guest_Bader_charge_e": 0.79, "segregation_energy_eV": 0.19}}, {"form": "off its site, 2.9 Å from the plane, with one Si site left empty 2.5 Å away", "such_places_per_nm2": 1.17, "r²SCAN": {"site_without_the_guest": {"neighbours": "4 Co at a mean 2.32 Å and 6 Si at a mean 2.59 Å", "Voronoi_volume_A3": 12.9}, "guest_off_that_site_A": 2.47, "guest_to_neighbours_A": {"Si": [2.4, 2.42, 2.48, 2.53, 2.6, 2.65, 2.8], "Co": [2.61, 2.69, 2.74, 2.88, 2.88, 3.05]}, "guest_Voronoi_volume_A3": 13.1, "largest_move_of_the_host_A": 1.25, "guest_Bader_charge_e": 0.43, "segregation_energy_eV": 0.43}}, {"form": "off its site, 3.0 Å from the plane, with one Si site left empty 2.1 Å away", "such_places_per_nm2": 1.17, "r²SCAN": {"site_without_the_guest": {"neighbours": "3 Co at a mean 2.28 Å, 3 Si at a mean 2.62 Å and 3 Ta at a mean 2.72 Å", "Voronoi_volume_A3": 13.7}, "guest_off_that_site_A": 2.14, "guest_to_neighbours_A": {"Si": [2.41, 2.41, 2.45, 2.48, 2.56, 2.62, 2.63], "Co": [2.58, 2.67, 2.78, 2.8, 2.8, 2.81]}, "guest_Voronoi_volume_A3": 12.5, "largest_move_of_the_host_A": 1.33, "guest_Bader_charge_e": 0.38, "segregation_energy_eV": 0.6}}, {"form": "in place of Si, 1.0 Å from the plane (the roomiest site)", "such_places_per_nm2": 1.17, "r²SCAN": {"site_without_the_guest": {"neighbours": "3 Co at a mean 2.28 Å, 3 Si at a mean 2.64 Å and 3 Ta at a mean 2.70 Å", "Voronoi_volume_A3": 14.0}, "guest_to_neighbours_A": {"Co": [2.29, 2.32, 2.33], "Ta": [2.6, 2.83, 2.84], "Si": [2.66, 2.69, 2.7]}, "guest_Voronoi_volume_A3": 14.7, "largest_move_of_the_host_A": 0.15, "guest_Bader_charge_e": 0.17, "segregation_energy_eV": 1.28}}], "lowest_form": {"segregation_energy_eV": {"r²SCAN": -0.14, "PBEsol": -0.31, "RPBE": -0.35}, "agreement": "The methods agree on the sign. In r²SCAN, PBEsol and RPBE the interface binds the guest. They span 0.21 eV, or 60% of the largest."}, "cohesion": {"method": "The cell is parted between its two materials by 13 Å of vacuum, with a dipole correction, and relaxed. The change in the work of separation is the guest's energy on the faces less that in its lowest form at the interface (Rice and Wang's measure), so a positive one strengthens it and a negative one embrittles it. This is ideal brittle parting, with no plasticity, and it matters only as far as the guest gathers there. r²SCAN relaxed 3 of the potential's forms on the faces. The two materials stay joined at the cell's second interface.", "lab_check": "This sort missed its lab check, of the sign of a guest's effect on adhesion. With the guest in the lowest form that counted on either face, r²SCAN (in some cases r²SCAN+rVV10) had the right sign in 12 of 13 cases where it lowers a measured adhesion, and in 6 of 11 where it raises one (3 of 11 before we found values on oxides' faces unsound, and stopped counting them). With the guest kept on the wire's face those were 9 of 13 and 9 of 11. Most of the measurements are loose, and a bare face can be far more reactive than a real one.", "with_the_guest_on_the_face_of_the_wire": {"form": "in place of Si, 2.9 Å beneath the outermost plane of the face of CoSi2", "r²SCAN": {"site_without_the_guest": {"neighbours": "4 Co at a mean 2.31 Å and 6 Si at a mean 2.65 Å", "Voronoi_volume_A3": 13.4}, "guest_to_neighbours_A": {"Co": [2.31, 2.33, 2.33, 2.33], "Si": [2.68, 2.68, 2.68, 2.71, 2.71, 2.71]}, "guest_Voronoi_volume_A3": 14.0, "largest_move_of_the_host_A": 0.1, "guest_Bader_charge_e": 0.88, "change_in_work_function_eV": 0.0, "segregation_energy_eV": -0.32}, "change_in_work_of_separation_eV_per_guest": {"r²SCAN": -0.18, "PBEsol": 0.02, "RPBE": 0.09}, "at_this_coverage": {"r²SCAN": {"J_m2": -0.03, "percent_of_the_clean_work": -0.9}}, "agreement": "The methods disagree on the sign. In r²SCAN it lowers the work of this parting, which may not be the easiest. In RPBE it raises the work of this parting, which may not be the easiest. In PBEsol the value is within 0.05 eV of zero. They span 0.27 eV, or 150% of the largest."}, "with_the_guest_on_the_face_of_the_other_material": "No form there counted, so there's no value, though that parting may be the easier one.", "notes_on_the_results": {"doubts": ["The clean CoSi2 parts more easily within itself, so this isn't where the joint would break, and its own atoms may also gain by staying on the other face."]}}, "structure": {"about": "The lowest form at the interface, relaxed in r²SCAN, in Å, from the guest outwards. The interface is normal to z.", "cell": [[9.396, 3.255, 0.0], [-7.517, 6.51, 0.0], [-0.164, 0.915, 26.537]], "atoms": "W 0.00 0.00 0.00; Si 1.96 0.98 -1.04; Si -1.97 1.00 -1.08; Si -2.16 -1.16 0.54; Si 1.53 -1.00 1.73; Si -0.04 -2.35 -0.99; Si -0.10 2.04 1.64; Si -0.02 -0.23 -2.67; Co 0.00 1.97 -1.84; Co -2.14 0.97 1.46; Co -0.38 -2.25 1.58; Co 1.85 -1.27 -1.69; Co -1.88 -1.24 -1.76; Co 2.01 1.25 1.81; Ta -0.25 0.46 3.86; Co 3.39 -2.20 0.83; Si 3.76 -0.22 1.85; Si 1.73 -3.38 1.83; Si 3.61 2.16 0.40; Si -0.08 4.12 -1.00; Si -0.40 -4.28 0.53; Si -3.86 2.07 0.22; Si 1.88 3.54 1.83; Si 1.83 3.06 -2.61; Si -2.26 -3.33 1.85; Si -2.44 3.26 1.79; Si -1.81 3.10 -2.68; Co -0.34 4.29 1.44; Si -3.79 -2.31 -1.05; Si -0.02 1.93 -4.15; Si 3.72 -0.21 -2.66; Si -4.21 0.18 1.84; Si -3.73 -0.24 -2.69; Ta 0.69 -2.25 3.98; Co 3.76 1.94 -1.89; Si 3.78 -2.37 -1.34; Co -3.71 1.98 -2.04; Si -1.85 -3.43 -2.58; Si 1.85 -1.33 -4.09; Si 1.84 -3.42 -2.64; Ta -2.13 -1.65 3.87; Si -1.90 -1.33 -4.13; Co -4.00 -2.09 1.47; Ta 2.54 -0.09 4.07; Co 0.02 -4.52 -1.66; Co -0.02 -0.25 -4.91; Ta 1.61 2.58 4.07; Ta -3.03 1.06 3.97; Ta -1.16 3.18 3.97; N 0.99 -0.62 5.44; Si 5.44 -1.20 0.32; N -1.81 -0.05 5.40; Si -5.56 0.86 -1.40; N 0.05 2.08 5.45; Ta 3.51 -2.73 3.89; Si 3.74 1.91 -4.20; Ta -1.13 -4.44 3.91; Si -3.79 1.91 -4.29; Co 1.85 3.02 -4.90; Co -5.90 1.22 0.72; Si 1.84 0.83 -5.72; Co 5.65 -1.22 -1.90; Si -1.90 0.81 -5.73; Co -1.90 3.00 -4.96; N -0.89 -2.77 5.39; Si -0.03 -4.58 -4.09; Co 3.70 -0.27 -4.94; Si -0.04 -2.42 -5.73; Co -3.78 -0.28 -4.97; Co 1.81 -3.49 -4.92; Co -1.89 -3.50 -4.89; N 2.89 1.56 5.48; Ta -4.98 -1.20 3.92; N -2.75 2.68 5.41; N 1.96 -3.34 5.40; Ta 5.42 -0.60 3.90; N 3.85 -1.15 5.42; Ta -0.25 0.48 6.86; N -3.69 -2.23 5.38; Si -0.02 4.09 -5.70; N -4.62 0.46 5.39; Si 5.61 -1.33 -4.20; Ta -5.86 1.50 3.89; Si -0.05 -0.32 -7.22; Si 3.71 -2.44 -5.71; Ta 0.70 -2.23 6.87; Si -3.79 -2.45 -5.70; Ta -2.12 -1.68 6.84; Ta 2.58 -0.06 6.89; Ta 1.64 2.66 6.90; Ta -3.06 1.03 6.86; Ta -1.18 3.20 6.87; Si 1.86 2.92 -7.21; Si -1.92 2.93 -7.25; Si -5.68 0.83 -5.72; Si 3.70 -0.32 -7.23; Si -3.80 -0.30 -7.25; Ta 3.52 -2.77 6.86; Ta -1.17 -4.39 6.86; Si 1.80 -3.58 -7.22; Si -1.92 -3.56 -7.21; Co 1.82 0.75 -8.04; Co -1.92 0.75 -8.05; N 1.01 -0.60 8.32; Co -0.06 -2.49 -8.05; N -1.81 -0.04 8.30; Ta -4.93 -1.14 6.87; N 0.08 2.12 8.32; Ta 5.41 -0.60 6.85; N 6.68 -1.69 5.40; N -0.87 -2.76 8.31; Co -0.01 4.00 -8.00; N 2.90 1.58 8.33; Si -0.04 1.83 -8.82; Si 1.82 -1.43 -8.82; Si -1.94 -1.42 -8.82; N -2.74 2.67 8.31; Ta -5.87 1.57 6.87; N 1.96 -3.31 8.33; Co 3.68 -2.52 -8.02; Co -3.81 -2.46 -8.01; N 3.85 -1.14 8.32; N -7.43 1.02 5.43; N -3.68 -2.22 8.31; N -4.62 0.50 8.33; Si 3.70 1.84 -8.80; Si -3.81 1.82 -8.81; Ta -0.23 0.50 9.76; Co -5.69 0.76 -8.04; Si -0.05 -4.67 -8.81; Ta 0.70 -2.22 9.77; Ta 2.59 -0.04 9.77; Ta -2.12 -1.66 9.75; Ta 1.66 2.68 9.79; Ta -3.06 1.06 9.77; Ta -1.17 3.22 9.76; Si 5.59 -1.41 -8.60; Si 1.85 0.69 -10.30; Si -1.96 0.74 -10.30; Si -0.10 -2.59 -10.30; Ta 3.52 -2.75 9.78; N 6.66 -1.67 8.31; Ta -1.17 -4.38 9.78; Si -0.04 3.95 -10.26; Ta -4.93 -1.12 9.79; Ta 5.41 -0.58 9.78; Si 3.67 -2.58 -10.27; N -7.43 1.04 8.33; N 1.01 -0.59 11.18; Si -3.84 -2.53 -10.27; N -1.80 -0.01 11.17; N 0.10 2.14 11.18; Si -0.07 -0.39 -11.40; Co -0.06 1.78 -11.29; Co 1.80 -1.48 -11.31; Ta -5.87 1.59 9.83; N -0.88 -2.74 11.20; Co -1.95 -1.46 -11.31; N 2.92 1.58 11.21; Si -5.71 0.70 -10.30; N -2.73 2.71 11.21; N 1.95 -3.28 11.27; N 3.85 -1.12 11.22; Co 3.60 1.79 -11.23; Co -3.79 1.70 -11.24; Co -0.02 -4.66 -11.23; N -4.61 0.53 11.27; Si 1.78 2.99 -11.70; N 1.97 4.31 11.28; Co 5.57 -1.47 -10.80; Si -1.99 3.02 -11.73; Si 3.85 -0.43 -11.73; Si -3.92 -0.48 -11.70; Si 1.94 -3.68 -11.70; Si -2.06 -3.76 -11.73; N 5.71 1.06 11.22; Ta -0.23 0.51 12.68; Ta 0.67 -2.18 12.67; Ta 2.56 -0.10 12.63; Ta -2.16 -1.59 12.62; Ta 1.66 2.65 12.69; Ta -3.02 1.08 12.68; Ta -1.09 3.24 12.63; N 6.67 -1.64 11.23; Ta -1.15 -4.32 12.72; Ta 3.56 -2.78 12.71; Ta 4.42 2.14 12.71; Ta 5.41 -0.57 12.77; Ta -5.87 1.60 12.93"}, "notes_on_the_results": {"doubts": ["A form that counts at the interface moves three or more of the host's atoms by over 0.6 Å in this narrow cell, so its energy may depend on the coverage. "]}, "run_times": ["relaxations with the learned potential PET-MAD, which propose the guest's sites, 3 runs (96 to 189 atoms): 76 to 553 s each on 16 vCPUs (AMD EPYC, Intel Xeon).", "r²SCAN relaxation, 15 runs (96 to 189 atoms): 70 to 2,482 s each on 8 vCPUs (AMD EPYC, Intel Xeon).", "r²SCAN single point, with a search for lower electronic states, in the DFT code, 2 runs (96 atoms): 477 to 638 s each on 8 vCPUs (AMD EPYC).", "PBEsol stresses of the perfect crystal, for its lattice, in the DFT code (3 atoms): 6 s on 16 vCPUs (AMD EPYC).", "PBEsol single point, with a search for lower electronic states, in the DFT code, 2 runs (96 atoms): 275 to 403 s each on 8 vCPUs (AMD EPYC, Intel Xeon).", "RPBE stresses of the perfect crystal, for its lattice, in the DFT code (3 atoms): 6 s on 16 vCPUs (AMD EPYC).", "RPBE single point, with a search for lower electronic states, in the DFT code, 2 runs (96 atoms): 225 to 232 s each on 8 vCPUs (AMD EPYC).", "r²SCAN single point, with a search for lower electronic states, in the DFT code, 2 runs (189 atoms): 69 to 684 s each on one H200.", "r²SCAN single point, with a search for lower electronic states, in the DFT code, 10 runs (189 atoms): 74 to 655 s each on one H100.", "PBEsol single point, with a search for lower electronic states, in the DFT code, 3 runs (189 atoms): 45 to 63 s each on one H100.", "PBEsol single point, with a search for lower electronic states, in the DFT code, 2 runs (189 atoms): 41 to 43 s each on one H200.", "RPBE single point, with a search for lower electronic states, in the DFT code, 3 runs (189 atoms): 37 to 59 s each on one H100.", "RPBE single point, with a search for lower electronic states, in the DFT code, 2 runs (189 atoms): 30 to 46 s each on one H200.", "r²SCAN relaxation (189 atoms): 21 s on one H200.", "r²SCAN relaxation, 4 runs (189 atoms): 20 to 26 s each on one H100."]}